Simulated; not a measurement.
{"formula": "Ti6CoRh", "space_group": "I4/mmm", "property": "Bader charges", "method": {"name": "r²SCAN, with Bader's analysis of the density", "program": "our DFT code", "known_error": "In our tests on over 100 crystals, our DFT code's and VASP's mean charges of an element differed by 0.01 e in the median, and by about 0.3 e at most, in perchlorates, where our DFT code's match a calculation with all the electrons."}, "notes": ["Sites are numbered by element in the order of the structure's list, and are given only where an element's atoms differ by 0.05 e or more.", "A Bader charge is not an oxidation state: in a salt it's usually smaller, and in an alloy it also counts how the atoms share the space.", "Our own script averages the atoms' charges, and gives any maximum of the density on a bond between two like atoms of a non-metal or metalloid to those atoms.", "Electrons between the atoms, as in an electride, count as an atom's unless the density has a maximum there.", "The remaining notes are on the crystal's structure and ground state.", "r²SCAN puts the magnetic metals Cr, Fe and Co too low in energy beside many of their compounds, so one that has been made can seem unstable, most of all where that element is among its competing phases.", "r²SCAN can give a metal moments that are too large, or that the real one lacks, and can choose the wrong order."], "values": {"mean_charges_e": {"Ti": 0.52, "Co": -1.18, "Rh": -1.96}, "charges_of_unlike_sites_e": {"Ti1": 0.09, "Ti2": 0.74}, "mean_basin_volumes_Å3": {"Ti": 14.1, "Co": 17.3, "Rh": 22.3}}, "structure": {"cell": {"a": 4.281, "c": 13.551}, "sites": [["Ti", "4e", 0, 0, 0.2486], ["Ti", "8g", 0, 0.5, 0.1134], ["Co", "2a", 0, 0, 0], ["Rh", "2b", 0, 0, 0.5]], "relaxed_in": "r²SCAN", "starting_structure": "a calculated one from the Alexandria database"}, "ground_state": {"method": "r²SCAN", "program": "our DFT code", "energy_above_hull_meV_per_atom": 51, "magnetic_order": "antiferromagnetic"}, "run_times": {"this_property": ["Our DFT code, r²SCAN single point with Bader charges (16 atoms, 392 k-points, spin-polarised): 75 s on 16 vCPUs (AMD EPYC)."]}}